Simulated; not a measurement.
{"formula": "Y2Sc3Pt4", "space_group": "P2_1/c", "property": "relaxed structure and formation energy", "method": {"name": "r²SCAN", "program": "our DFT code", "known_error": "On alloys and other crystals with few anions or none in our tests, it missed measured formation enthalpies by 0.05 eV per atom and volumes by 1.5% on average. Its competing phases and elements may have used any of our builds. Put on one zero, their energies agreed within 0.13 meV per atom in nine of ten, but about one magnetic run in fifty ended in another state."}, "notes": ["A learned potential took the relaxation's first steps, and DFT finished it. No distortion of lower symmetry was looked for, except any that an order of spins or orbitals brings, so the crystal may be unstable against one.", "The values with spin–orbit coupling rest on a further run, with no atom moved. All the others leave it out. In our tests on six compounds, our DFT code and VASP differed by 0.01 eV per atom on average in the coupling's effect on the formation energy.", "The hull is built from a list of measured and predicted phases of these elements, in the same method. Most of those were relaxed by a learned potential and then loosely by DFT, which in a few left the potential's cell as it was.", "In our tests the cohesive energies of 22 transition metals missed by 0.4 eV per atom on average, and a compound carries its elements' errors in proportion.", "The states at the Fermi level are averaged over about 0.1 eV.", "A label such as Sc1 counts that element's sites, in the structure's order.", "The formation energy is relative to hcp Y (ferromagnetic in r²SCAN, unlike the real metal; the moments lower that metal by about 40 meV per Y atom), hcp Sc (ferromagnetic in r²SCAN, unlike the real metal; the moments lower that metal by about 40 meV per Sc atom) and fcc Pt.", "Our list of phases has no other structure of this formula, so none was compared."], "structure": {"cell": {"a": 7.252, "b": 7.311, "c": 7.472, "beta": 110.54}, "sites": [["Y", "4e", 0.3084, 0.1753, 0.431], ["Sc", "2a", 0, 0, 0], ["Sc", "4e", 0.2514, 0.6624, 0.2526], ["Pt", "4e", -0.0005, 0.6382, 0.8704], ["Pt", "4e", 0.4139, 0.5443, 0.6453]], "relaxed_in": "r²SCAN", "before_relaxation": {"source": "a calculated one from the Alexandria database", "space_group": "P2_1/c", "cell": {"a": 7.295, "b": 7.35, "c": 7.486, "beta": 110.48}, "sites": [["Y", "4e", 0.3083, 0.1744, 0.4315], ["Sc", "2a", 0, 0, 0], ["Sc", "4e", 0.2512, 0.6619, 0.2529], ["Pt", "4e", 0.0001, 0.6381, 0.8696], ["Pt", "4e", 0.4134, 0.5444, 0.6455]]}}, "values": {"formation_energy_eV_per_atom": -1.263, "energy_above_hull_meV_per_atom": 0, "cohesive_energy_eV_per_atom": 6.05, "band_gap_eV": 0.0, "states_at_fermi_level_per_eV_per_atom": 0.67, "unenhanced_sommerfeld_coefficient_mJ_per_K2_per_mol_of_atoms": 1.58, "density_g_per_cm3": 9.78, "volume_Å3_per_atom": 20.61, "magnetic_order": "none", "formation_energy_with_spin_orbit_eV_per_atom": -1.249, "band_gap_with_spin_orbit_eV": 0.0, "states_at_fermi_level_with_spin_orbit_per_eV_per_atom": 0.6, "dimensions_of_bonding": 3, "is_polar": false, "nearest_neighbours_Å": {"Sc–Pt": 2.7, "Y–Pt": 2.9}, "neighbours": {"Y": "7 Pt at 2.90 to 3.24 Å, 4 Sc at 3.42 to 3.57 Å and 1 Y at 3.65 Å", "Sc1": "6 Pt (2 at 2.82, 2 at 2.83 and 2 at 2.95 Å), 4 Sc (2 at 3.24 and 2 at 3.25 Å) and 4 Y (2 at 3.42 and 2 at 3.46 Å)", "Sc2": "6 Pt at 2.70 to 2.88 Å, 2 Sc at 3.24 and 3.25 Å and 2 Y at 3.45 and 3.57 Å", "Pt1": "5 Sc at 2.71 to 2.95 Å, 1 Pt at 2.80 Å and 3 Y (1 at 2.90, 1 at 3.10 and 1 at 3.12 Å)", "Pt2": "4 Sc at 2.70 to 2.88 Å, 1 Pt at 2.93 Å and 4 Y at 2.98 to 3.24 Å"}, "lowest_mixture_of_other_formulas": [{"formula": "YScPt2", "space_group": "Cmcm", "share_of_atoms": 0.444, "formation_energy_eV_per_atom": -1.342, "structure_is_from": "our own calculations"}, {"formula": "Sc2Pt", "space_group": "Pnma", "share_of_atoms": 0.333, "formation_energy_eV_per_atom": -1.047, "structure_is_from": "the Materials Project"}, {"formula": "YPt", "space_group": "Pnma", "share_of_atoms": 0.222, "formation_energy_eV_per_atom": -1.351, "structure_is_from": "the Materials Project"}], "energy_above_that_mixture_meV_per_atom": -17}, "notes_on_the_results": {"notes": ["The relaxed crystal is itself among the listed phases, one from Alexandria.", "No lower state came from starting with parallel or opposed spins."]}, "run_times": {"relaxation_and_ground_state": ["The learned potential PET-MAD, first guess at the structure, which DFT may not use (18 atoms): 13 s on 4 vCPUs (AMD EPYC).", "Our DFT code, r²SCAN single point (18 atoms, 36 k-points, spin-polarised): 36 s on 4 vCPUs (AMD EPYC).", "Our DFT code, r²SCAN single point, 12 runs: from 8 s (18 atoms, 90 k-points, light settings) to 39 s (36 atoms, 60 k-points, spin-polarised, light settings) on 16 vCPUs, summing to 4.1 min.", "Our DFT code, r²SCAN relaxation (18 atoms, 5×5×5 k-mesh, 7 steps): 33 s on 16 vCPUs (AMD EPYC).", "Our DFT code, r²SCAN single point with band energies (18 atoms, 150 k-points, bands at 199 k-points): 31 s on 16 vCPUs (AMD EPYC).", "Our DFT code, r²SCAN single point with density of states (18 atoms, 48 k-points, 384-point k-mesh for the density of states): 22 s on 16 vCPUs (AMD EPYC).", "Our DFT code, r²SCAN+SOC single point with density of states (18 atoms, 48 k-points, 384-point k-mesh for the density of states): 81 s on 16 vCPUs (AMD EPYC).", "Together these used 1.9 vCPU-hours."]}}